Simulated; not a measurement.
{"formula": "In3O3N", "space_group": "R-3m", "property": "large polarons", "method": {"name": "r²SCAN, by Fröhlich's model and Feynman's solution of it, from the band masses, the Born charges and the vibrations at Γ", "program": "dft", "known_error": "In our tests on six simple semiconductors and halides, the electrons' coupling lay within 20% of the value that follows from measurements in five (listed by Devreese, arXiv:cond-mat/0004497) and was half of it in CuCl (whose measured phonon we took from memory), and holes, edges of d or f bands and compounds of Pb, Bi or Po weren't tested."}, "notes": ["Spin–orbit coupling is left out. Where an edge is made of the levels of In, other than s levels, it can change that carrier's mass severalfold, and the other values change with the mass.", "Masses are in electron masses, at the polar phonons' energy from each band edge, and α is the Fröhlich coupling. The model leaves out short-range forces, which can trap a carrier whatever its α.", "The remaining notes are on the crystal's structure and ground state.", "The gap of an oxide of Zn, Cd, In or tetravalent Sn in r²SCAN is often half the real one."], "caution": "Some of these results are doubtful; see the notes after them.", "structure": {"cell": {"a": 6.438, "c": 16.04}, "sites": [["In", "3a", 0, 0, 0], ["In", "6c", 0, 0, 0.3642], ["In", "9d", 0.5, 0, 0.5], ["O", "18h", 0.1578, 0.8422, 0.0815], ["N", "6c", 0, 0, 0.2333]], "relaxed_in": "r²SCAN", "starting_structure": "a calculated one from the Materials Project"}, "values": {"electron_frohlich_coupling": 0.658, "electron_polaron_binding_meV": 42, "electron_polaron_mass_m_e": 0.18, "hole_frohlich_coupling": 2.19, "hole_polaron_binding_meV": 143, "hole_polaron_mass_m_e": 3.0, "mean_longitudinal_polar_phonon_meV": 63}, "ground_state": {"method": "r²SCAN", "program": "dft", "energy_above_hull_meV_per_atom": 42, "magnetic_order": "none"}, "notes_on_the_results": {"notes": ["ε∞ is 5.25 and ε₀ is 12.6, and 1/ε∞ − 1/ε₀, as a mean over directions, is 0.111. The longitudinal polar modes that screen most lie between 47 and 74 meV.", "Electrons, at Γ: the conductivity mass is 0.16, and α uses ⟨√m⟩² = 0.16. Summed over the polar modes, α is 0.66, and with a mean phonon of 63 meV the length √(ħ/2mω) is 19.4 Å. The polaron is bound by 42.1 meV, and its mass is 0.18.", "Holes, at Γ: the conductivity mass is 1.9, and α uses ⟨√m⟩² = 1.8, over 2 bands. Summed over the polar modes, α is 2.19, and with a mean phonon of 64 meV the length √(ħ/2mω) is 5.8 Å. The polaron is bound by 143 meV, and its mass is 3.0. With the band's anisotropy, the coupling is taken to add to the polaron's mass as α = 2.42 would in a round band. The bands' mixing, which is left out, would make the polaron heavier. By direction and band, the masses run from about 0.64 to 4.8 or more, so one mass stands for them only roughly. So heavy a carrier, with so short a length, may really be a small polaron, which this model doesn't describe.", "With so narrow a calculated gap, ε∞ and a light band's mass can be far off, and the polarons' values with them.", "The remaining notes are on the crystal's structure and ground state.", "Learned potentials relaxed some other structures of this formula and put them higher, and DFT didn't calculate them, so one may still be lower."]}, "run_times": {"this_property": ["r²SCAN DFPT Γ-point phonons, permittivity and Born charges with their ground state (14 atoms, 6×6×6 k-mesh, further k-points of its own for the field's response): 2.3 min on 16 vCPUs (Intel Xeon).", "r²SCAN single point with band energies (14 atoms, 5×5×5 k-mesh, bands at 56 k-points): 18 s on 4 vCPUs (Intel Xeon).", "Together these used 38 vCPU-minutes."]}}